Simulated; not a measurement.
{"formula": "ZrAs", "space_group": "R3m", "property": "electric field gradients and quadrupole couplings", "method": {"name": "r²SCAN", "program": "dft", "known_error": "In our tests on 74 crystals, 83 quadrupole couplings of various elements lay typically 10% from the measured ones, and within 25% four times in five, though small ones can be far off."}, "notes": ["The gradients are for atoms at rest. Vzz is the tensor's principal value of largest size. A coupling is the size of eQVzz/h, for the isotope's tabulated quadrupole moment Q (Stone, IAEA, INDC(NDS)-0833, 2021). A site's number counts its element's sites in the structure's order."], "caution": "Some of these results are doubtful; see the notes after them.", "values": {"sites": {"Zr1": {"Vzz_1e21_V_per_m2": -2.07, "asymmetry": 0.0, "isotope": "91Zr", "quadrupole_coupling_size_MHz": 8.79, "highest_NQR_line_MHz": 2.64}, "Zr2": {"Vzz_1e21_V_per_m2": -2.58, "asymmetry": 0.0, "isotope": "91Zr", "quadrupole_coupling_size_MHz": 11.0, "highest_NQR_line_MHz": 3.29}, "As1": {"Vzz_1e21_V_per_m2": -0.12, "asymmetry": 0.0, "Vzz_axis": "along c", "isotope": "75As", "quadrupole_coupling_size_MHz": 0.899, "highest_NQR_line_MHz": 0.449}, "As2": {"Vzz_1e21_V_per_m2": 3.1, "asymmetry": 0.0, "Vzz_axis": "along c", "isotope": "75As", "quadrupole_coupling_size_MHz": 23.3, "highest_NQR_line_MHz": 11.7}}}, "structure": {"cell": {"a": 3.784, "c": 19.82}, "sites": [["Zr", "3a", 0, 0, 0], ["Zr", "3a", 0, 0, 0.1767], ["As", "3a", 0, 0, 0.4205], ["As", "3a", 0, 0, 0.5892]], "relaxed_in": "r²SCAN", "starting_structure": "a calculated one from the Alexandria database"}, "ground_state": {"method": "r²SCAN", "program": "dft", "energy_above_hull_meV_per_atom": 43, "magnetic_order": "none"}, "notes_on_the_results": {"notes": ["By Löwdin's projections, As1's p orbital along the axis of Vzz holds 1.31 electrons, and the two across it 1.29 each on average; As2's p orbital along the axis of Vzz holds 1.25 electrons, and the two across it 1.31 each on average. These counts move charge from anions to cations, so they compare only between sites with like neighbours, and to about 0.03 electron. In our tests an imbalance of under 0.2 electron followed the gradient poorly.", "At Zr1 and Zr2, a coarser mesh of k-points may change the gradient by up to a quarter, or by 0.04 × 10²¹ V/m² where it is small.", "The remaining notes are on the crystal's structure and ground state.", "The crystal lies 43 meV per atom above another structure of this formula, a measured one (COD 9008970) in space group P6_3/mmc."]}, "run_times": {"this_property": ["r²SCAN single point with electric field gradients (4 atoms, 13,500 k-points): 40 s on 16 vCPUs (Intel Xeon).", "r²SCAN single point with electric field gradients (4 atoms, 5,324 k-points): 75 s on 4 vCPUs (Intel Xeon).", "r²SCAN single point (4 atoms, 2,916 k-points): 54 s on 4 vCPUs (Intel Xeon).", "Together these used 19 vCPU-minutes."]}}